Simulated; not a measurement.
{"formula": "LaRhCuSn2", "space_group": "P2_1/m", "property": "plasma frequency and Fermi velocity", "method": {"name": "r²SCAN", "program": "The DFT code and BoltzTraP2 26.3.1", "known_error": "In our tests on 28 metals, its plasma frequencies missed the measured ones by 13% in the median and were mostly too high, most of all in the magnets Fe and FeSn, at 1.7 and 2.6 times the measured."}, "notes": ["BoltzTraP2 interpolated the bands from 1900 irreducible k-points. The sums over the Fermi surface are at 300 K, without spin–orbit coupling. The plasma frequency is Drude's, unscreened. All electrons are taken to have one mean free path λ, which isn't calculated. Correlations that make electrons heavier are left out."], "structure": {"cell": {"a": 4.553, "b": 4.525, "c": 10.575, "beta": 91.04}, "sites": [["La", "2e", 0.2395, 0.25, 0.2434], ["Rh", "2e", 0.256, 0.25, 0.6283], ["Cu", "2e", 0.7909, 0.25, 1], ["Sn", "2e", 0.2789, 0.25, 0.8739], ["Sn", "2e", 0.7508, 0.25, 0.5006]], "relaxed_in": "r²SCAN", "starting_structure": "a calculated one from the Open Quantum Materials Database"}, "values": {"plasma_frequency_eV": 4.6, "rms_fermi_velocity_1e5_m_per_s": 5.95, "resistivity_times_mean_free_path_1e-16_ohm_m2": 14.6, "lowest_plasma_frequency_eV": 3.55, "highest_plasma_frequency_eV": 5.09, "resistivity_times_mean_free_path_along_best_axis_1e-16_ohm_m2": 12.3, "resistivity_times_mean_free_path_along_worst_axis_1e-16_ohm_m2": 22.6}, "ground_state": {"method": "r²SCAN", "program": "dft", "energy_above_hull_meV_per_atom": 9, "magnetic_order": "none"}, "notes_on_the_results": {"notes": ["The plasma frequency is 5.09 eV along b, 5.00 along a and 3.55 along c, with a root mean square of 4.60. On their own k-mesh, these sums have 0.50 states per eV and atom at the Fermi level.", "The resistivity times λ is 12.3 × 10⁻¹⁶ Ω m² along b, 12.4 along a and 22.6 along c, with a harmonic mean of 14.6."]}, "run_times": {"this_property": ["r²SCAN single point with band energies, 8 runs (10 atoms, 210 k-points): from 12 s (bands at 105 k-points) to 40 s (bands at 950 k-points) on 16 vCPUs (AMD EPYC), summing to 3.4 min.", "BoltzTraP2, band interpolation and Boltzmann transport, 4 runs (10 atoms, 8 bands): from 5 s (105 irreducible k-points) to 16 s (1,900 irreducible k-points) on 4 vCPUs (Intel Xeon), summing to 32 s.", "Together these used 57 vCPU-minutes."]}}